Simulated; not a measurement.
{"formula": "Rb2Ti(PO4)2", "space_group": "P-3", "property": "elastic stiffness", "method": {"name": "r²SCAN, from the stresses under strains of about 1% with the atoms relaxed, at 0 K", "program": "dft", "known_error": "In our tests of r²SCAN on semiconductors and insulators without moments, the bulk modulus was typically 6% from the measured one (167 crystals), and the shear modulus 4%, mostly too high (57)."}, "notes": ["The constants are the independent ones, in Voigt's notation, with x along a and y in the plane of a and b.", "The first three moduli are a polycrystal's, as Hill's means of Reuss's and Voigt's bounds, and they give the sound speeds and the Debye temperature. The hydrostatic bulk modulus is a single crystal's, in the limit of zero pressure. The minimum conductivity is Cahill's estimate of what vibrations alone would carry in the same solid fully disordered, at high temperature, and isn't the crystal's.", "An elastically stable crystal can still have unstable vibrations.", "The remaining notes are on the crystal's structure and ground state.", "In a wide-gap oxide of Ti, V, Nb, Ta, Mo or W, the gap in r²SCAN is typically 0 to 15% below the measured edge of absorption, by our tests."], "values": {"bulk_modulus_GPa": 46.7, "shear_modulus_GPa": 23.7, "young_modulus_GPa": 60.7, "poisson_ratio": 0.28, "elastically_stable": true, "elastic_constants_GPa": {"C11": 90.7, "C12": 8.1, "C13": 35.2, "C33": 85.1, "C44": 14.3, "C14": 3.3, "C15": 1.2}, "density_g_per_cm3": 3.27, "hydrostatic_bulk_modulus_GPa": 46.3, "bulk_modulus_bounds_GPa": [46.3, 47.1], "shear_modulus_bounds_GPa": [20.8, 26.5], "universal_anisotropy_index": 1.4, "bulk_over_shear_modulus": 1.97, "young_moduli_along_x_y_z_GPa": [74.9, 74.9, 60.0], "linear_compressibilities_along_x_y_z_per_TPa": [8.42, 8.42, 4.79], "longitudinal_sound_speed_km_per_s": 4.89, "transverse_sound_speed_km_per_s": 2.69, "mean_sound_speed_km_per_s": 3.0, "debye_temperature_K": 355, "minimum_lattice_thermal_conductivity_W_per_m_K": 0.9}, "structure": {"cell": {"a": 5.114, "c": 9.168}, "sites": [["Rb", "2d", "1/3", "2/3", 0.3479], ["Ti", "1a", 0, 0, 0], ["P", "2d", "1/3", "2/3", 0.8222], ["O", "2d", "1/3", "2/3", 0.6568], ["O", "6g", 0.0988, 0.3496, 0.8782]], "relaxed_in": "r²SCAN", "starting_structure": "a calculated one, made by putting other elements into a structure from the Materials Project or the Crystallography Open Database and relaxing it with the learned potential PET-OMat"}, "ground_state": {"method": "r²SCAN", "program": "dft", "energy_above_hull_meV_per_atom": 1, "magnetic_order": "none"}, "run_times": {"this_property": ["r²SCAN relaxation in a fixed cell for the elastic constants, 5 runs (13 atoms, 150 k-points): from 21 s (2 steps) to 66 s (6 steps) on 16 vCPUs (Intel Xeon), summing to 2.8 min."]}}